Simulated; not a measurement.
{"formula": "Ag2GeO3", "space_group": "P2_12_12_1", "property": "point defect", "of": {"defect": "F on O's site", "site": ["O", "4a", 0.1516, 0.9154, 0.959]}, "method": {"name": "HSE06 supercell at one k-point, with the atoms held where r²SCAN left them after a search in PBEsol, and corrected for its size", "program": "VASP 6.6.1, with our DFT code for the band gap and the permittivities, and pydefect 0.10.1 for the correction", "known_error": "Twenty donors' levels were 0.13 eV from measured ones on average, but the eight deeper than 0.1 eV were 0.3 off and the worst 1.2."}, "notes": ["Only the nearest neighbours are listed, so longer bonds may be left out.", "A shallow level's depth isn't the hybrid's own, since the model takes its mass and permittivity from the study in r²SCAN.", "The remaining notes are on the crystal's structure and ground state.", "r²SCAN puts Cu's and Ag's filled d levels too high, so such a compound's gap is typically 0.8 to 1.5 eV too narrow, and can close."], "caution": "Some of these results are doubtful; see the notes after them.", "structure": {"cell": {"a": 4.655, "b": 6.985, "c": 10.569}, "sites": [["Ag", "4a", 0.0174, 0.1039, 0.2729], ["Ag", "4a", 0.0905, 0.1292, 0.6245], ["Ge", "4a", 0.019, 0.6319, 0.5646], ["O", "4a", 0.1516, 0.9154, 0.959], ["O", "4a", 0.1945, 0.6436, 0.7107], ["O", "4a", 0.2279, 0.3282, 0.9404]], "relaxed_in": "r²SCAN", "starting_structure": "a calculated one from the Materials Project"}, "values": {"host_band_gap_eV": 1.31, "stable_charges": [1, 0], "transition_levels": [{"charges": "+1/0", "above_valence_band_eV": 1.23, "below_conduction_band_eV": 0.09, "kind": "shallow donor"}]}, "ground_state": {"method": "r²SCAN", "program": "our DFT code", "energy_above_hull_meV_per_atom": 15, "magnetic_order": "none"}, "notes_on_the_results": {"notes": ["Charges from +1 to −1 were calculated, in a supercell of 96 atoms whose images lie 11.6 Å apart. There, at one mean-value k-point, away from Γ, VASP relaxed eleven defect structures with PBEsol, and then, with r²SCAN, the best at each charge that the defect held. A relaxation stops, often at its first step in the second functional, once it is predicted to gain under 4 meV more in the first or 8 meV in the second, and that gain is counted. One that runs out of steps may have up to 50 meV left. The size correction (after Kumagai and Oba) uses a static permittivity of 9.2 to 9.7 by axis, from our DFT code's perturbation theory with r²SCAN. That functional gives this crystal a direct gap of only 0.51 eV, so the permittivity is a rough one, from a coarse k-mesh that avoids the points of high symmetry. Of three sites it is on the one that is lowest at a charge of +1, by 0.30 and 0.68 eV in PBEsol. Its other charges were started only there, and on another site its levels may differ.", "VASP then ran HSE06 on two of the defect's structures and on the perfect cell, with the atoms held. Those are the states that were stable in r²SCAN or might become so, and the hybrid hasn't tested any other charge. The valence-band top is the perfect cell's highest level, moved by r²SCAN's step from its k-point to the true top, and the gap of 1.3 eV is HSE06's by our DFT code.", "As the Fermi level rises through the gap, the defect's charge goes from +1 to 0. (+1/0) is shallow: no deeper state of its electron was found, and a hydrogen-like model with a calculated band mass of 0.55 free-electron masses binds it by roughly 0.085 eV. No negative state was found to be stable in the gap.", "Counting from the valence-band top, the study from r²SCAN's energies, in the same gap, has (+1/0) shallow, about 0.085 eV from the conduction-band bottom by a hydrogen-like model.", "At a charge of +1, it has 1 Ge at 1.80 Å and 1 Ag at 2.35 Å, where O had 1 Ge at 1.73 Å and 1 Ag at 2.14 Å, and lies 0.3 Å off the site.", "In HSE06 some of the charge is in a band at a charge of 0, so that state is left out.", "At a charge of −1 the extra electrons spread widely from each of the search's usual starting structures that settled in PBEsol, whose conduction band lies too low. So four distorted starting structures were relaxed again at a k-point where that band lies 0.50 eV higher. The lowest structure that kept those electrons localised was relaxed in r²SCAN at the usual k-point, and kept them there too.", "These further numbers aren't settled. A state at a charge of 0 isn't counted, since some of the charge is in a band. If it is counted, then by HSE06's own states, at +1 and 0, (+1/0) lies 0.21 eV inside the conduction band. The energy of so spread an electron depends on the cell. At its one k-point, the perfect crystal's lowest empty level lies 0.55 eV above the conduction-band bottom, and the electron gains up to 0.10 eV by exchange with itself."]}, "run_times": {"this_property": ["Our DFT code, r²SCAN single point (24 atoms, 36 k-points): 24 s on 4 vCPUs (AMD EPYC).", "Our DFT code, HSE06 single point with band energies (24 atoms, 64 k-points, bands at 1 k-point): 2.7 min on 32 vCPUs (AMD EPYC).", "Our DFT code, r²SCAN single point with band energies (24 atoms, 64 k-points, bands at 4 k-points): 1.7 min on 4 vCPUs (Intel Xeon).", "Our DFT code, r²SCAN DFPT permittivity and Born charges with their ground state (24 atoms, 30 k-points): 5.7 min on 16 vCPUs (AMD EPYC).", "Our DFT code, r²SCAN DFPT Γ-point phonons with their ground state (24 atoms, 30 k-points): 79 min on 16 vCPUs (AMD EPYC).", "pydefect, finite-size charge corrections, 12 runs: 1 to 3 s each on 4 vCPUs (AMD EPYC), summing to 23 s.", "Its runs, timed or not, include those on the perfect crystal, and the semilocal search for the defect's structures."]}}